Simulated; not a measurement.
{"fragment": "CH3CHCH2", "formula": "C3H6", "covered_by": "CO*, 8 in the cell, or 7.3 a nm²", "face": "Ir(211)", "about": "Part of a network of reactions for the thermal atomic layer deposition of Ir on itself. The slab was cut from the crystal at rev-vdW-DF2's lattice (a = 3.859 Å), and is 8.5 Å thick, with its lowest 50% of atoms held. It has (111) terraces three atoms wide, between (100) steps. In rev-vdW-DF2's tests of this slab with Cl, CO and an adatom, a finer k-mesh than the energies' moved an energy of adsorption by up to 0.008 eV (0.4%), a wider cell (where the site was the same) by 0.009 eV (0.5%), and more held layers by 0.02 eV (1.2%), where the percentages are of those energies' mean size.", "method": "Plane-wave PAW DFT in our DFT code. rev-vdW-DF2 made the structures and vibrations, from starts that learned potentials proposed, and r²SCAN+rVV10, optB88-vdW and RPBE are single points on those structures. optB88-vdW is close kin to rev-vdW-DF2, so their agreement shows little. RPBE has no dispersion, so it binds large fragments too weakly, to the slab and to each other. A star marks what is adsorbed. Energies are electronic, with no zero-point energy unless they say so. PET-MAD ran with D3 dispersion. The slab is Ir72, with its lowest 36 atoms held, in a cell of 1.09 nm² by 25 Å, with a dipole correction. Its k-mesh is 2×2 shifted for structures and 3×3 shifted for energies, which are extrapolated from a Gaussian smearing of 0.2 eV. Each energy had a search for lower electronic states. rev-vdW-DF2's also tested for a magnet, and the other methods have spin only where it found one. In a bond or a structure the slab's atoms are marked (s) and the layer's (l), and z is from the slab's highest atom under the layer alone. Atoms count as bonded within 1.22 times the sum of their covalent radii plus 0.1 Å, and hollows of different stacking aren't told apart. Wavenumbers are with the slab held still, so by the reduced mass the stretch of a bond to one of its atoms is too low, by up to about half where that atom is much the lighter. The layer is held still too, so the stretch of a heavy atom's bond to one of its light atoms can be several times too low. The layer's copies are spectators, and whatever the equation names is added to them. Every structure has that same count, which stay whole on the slab but are arranged anew, and its energy is taken against the layer alone, as its own search arranged it, which needn't be the lowest way. What is added can squeeze the spectators into the rest of a small cell, which can cost more than on a wide face at this coverage. Only a metal atom that is added, bare or in a complex, may bond to spectators, and not if one of its ligands is their like. Any other bond to one counts as another species, and so as another step. Whether such a layer would form, or last at a process's temperature, isn't tested here.", "the_layer_alone_in_rev-vdW-DF2": {"copies_by_their_bonds": {"C to 1 Ir": 8}}, "known_errors": ["Against 9 binding energies of H, O and small molecules on Ru, Rh and Ir, derived from measurements, the mean absolute error was 0.33 eV (29% of the mean size) in rev-vdW-DF2, 0.49 (43%) in r²SCAN+rVV10, 0.33 (29%) in optB88-vdW and 0.29 (25%) in RPBE. In rev-vdW-DF2, all of them were too strong. RPBE's error is mostly that of NH₃ and two alkanes, which it binds too weakly or not at all. In rev-vdW-DF2, 7 differences between them of over 0.2 eV (0.61 on average) were 25% off, and 100% had the right sign. So rev-vdW-DF2 missed our pass mark (0.2 eV and 25%, with differences under 50% off and 85% right in sign). Trends between faces are barely tested. No measured case had a halogen, a precursor or a large ligand, or was on Mo or a compound.", "That check is of clean faces. Among spectators only two values were checked, water's binding among O on Ru and CO's barrier to burning among O on Rh (with 0.44 of a layer, against the measured 0.5), and the mean absolute error was 0.18 eV (20% of the mean size) in rev-vdW-DF2, 0.33 (37%) in r²SCAN+rVV10, 0.18 (21%) in optB88-vdW and 0.27 (30%) in RPBE. These are too few for a pass.", "A lower arrangement may exist. A fragment that is no step's reactant has seldom had such a start.", "Of 161 random states and tops on covered faces, a search twice as long from another seed found one lower by over 0.1 eV for 29 (18%), by 1.12 eV at most, and only a higher one for 25. It found one for 1 of the 2 that had none.", "In 14 random cases with no spin in the narrower cells, VASP's r²SCAN+rVV10 gave the saddles' heights over their two ends within 0.008 eV of this program's on average (1.0% of their mean size), and 0.04 eV at worst."], "search": "The learned potential PET-MAD relaxed 68 starts, and then 32 changes to the lowest. Another learned potential relaxed the lowest again. DFT relaxed 5 of the proposed structures.", "reaction": "CH3CHCH2(g) → CH3CHCH2*", "its_energy_eV": {"covered": {"rev-vdW-DF2": -1.46, "r²SCAN+rVV10": -1.73, "optB88-vdW": -1.49, "RPBE": -0.07, "range": "1.66 eV, 140% of their mean size (0.27 eV without RPBE)", "signs": "agree"}, "clean": {"rev-vdW-DF2": -2.0, "r²SCAN+rVV10": -2.28, "optB88-vdW": -1.96, "RPBE": -1.1}}, "rise_from_the_clean_face_eV": {"rev-vdW-DF2": 0.54, "r²SCAN+rVV10": 0.55, "optB88-vdW": 0.47, "RPBE": 1.03, "range": "0.56 eV, 86% of their mean size (0.08 eV without RPBE)", "signs": "agree"}, "in_rev-vdW-DF2": {"bonded": "C to 1 Ir (×2)", "bonded_on_the_clean_face": "C to 1 Ir (×2)", "bonds_to_the_slab_Å": {"C1–Ir(s)": [2.12], "C4–Ir(s)": [2.14]}, "own_bonds_Å": {"C1–H2": 1.1, "C1–H3": 1.09, "C1–C4": 1.48, "C4–H5": 1.1, "C4–C6": 1.52, "C6–H7": 1.09, "C6–H8": 1.1, "C6–H9": 1.11}, "bader_charge_e": 0.0, "bader_charges_e": {"C1": -0.13, "H2": 0.05, "H3": 0.04, "C4": -0.09, "H5": 0.05, "C6": 0.03, "H7": 0.02, "H8": 0.01, "H9": 0.03}, "work_function_eV": {"the_layer_alone": 6.34, "with_it": 5.92}, "wavenumbers_cm-1": "85 125 174 188 260 401 426 519 635 867 881 964 997 1044 1092 1162 1289 1348 1378 1422 1438 2913 2955 2981 2999 3057 3062", "to_the_nearest_spectators_Å": ["H2–O(l) 2.37", "H3–O(l) 2.45", "H5–O(l) 2.45"], "structure_Å": "C1 0.00 0.00 1.75; H2 0.18 -0.81 2.48; H3 0.86 0.68 1.69; C4 -1.31 0.67 1.92; H5 -1.23 1.75 2.10; C6 -2.23 -0.04 2.90; H7 -3.25 0.36 2.92; H8 -2.28 -1.12 2.70; H9 -1.82 0.09 3.92; Ir(s) -0.10 -1.07 -0.07; Ir(s) -2.15 0.57 -0.05; O(l) 2.13 -2.08 2.91; O(l) 3.21 1.03 2.28; O(l) -0.67 4.13 2.26"}, "run_times": ["a search for a fragment's layers with the learned potential PET-MAD (116 atoms): 2,679 s on 16 vCPUs (AMD EPYC).", "anneals by molecular dynamics, and relaxations with a learned potential, and not DFT (88 atoms): 122 s on one shared H100.", "relaxations with a learned potential, and not DFT, 2 runs (88 to 97 atoms): 1 to 2 s each on one shared H100.", "rev-vdW-DF2 relaxation of a slab in our DFT code, 10 runs (88 to 97 atoms): 122 to 380 s each on 16 vCPUs (AMD EPYC, Intel Xeon).", "rev-vdW-DF2 single point on a slab in our DFT code, with a search for lower electronic states, 3 runs (88 to 97 atoms): 34 to 695 s each on 16 vCPUs (AMD EPYC, Intel Xeon).", "a search for a fragment's poses with the learned potential PET-MAD (81 atoms): 741 s on 16 vCPUs (Intel Xeon).", "a search for a fragment's poses among spectators with the learned potential PET-MAD (97 atoms): 436 s on 16 vCPUs (AMD EPYC).", "r²SCAN+rVV10 single point on a slab in our DFT code, with a search for lower electronic states, 2 runs (88 to 97 atoms): 312 to 637 s each on 16 vCPUs (AMD EPYC, Intel Xeon).", "optB88-vdW single point on a slab in our DFT code, with a search for lower electronic states, 2 runs (88 to 97 atoms): 84 to 95 s each on 16 vCPUs (AMD EPYC, Intel Xeon).", "RPBE single point on a slab in our DFT code, with a search for lower electronic states, 2 runs (88 to 97 atoms): 57 to 64 s each on 16 vCPUs (AMD EPYC).", "rev-vdW-DF2 force constants of an adsorbate by finite differences in our DFT code, 2 runs (97 atoms): 802 to 1,148 s each on 16 vCPUs (Intel Xeon)."]}